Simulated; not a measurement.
{"series": "Ions by the loss of Cl from MCl4, in the gas", "what_changes": "the central atom, M", "about": "These values are gathered from the members' own records, and the series may have further members that aren't given here. A pair of members is compared in the methods that have both. The methods disagree on it if two put it in opposite orders, each by more than any stated margin, and it's otherwise too close to tell if one is within that margin. Signs are counted likewise. A percentage is null where the mean size is within the margin. Agreement between methods doesn't show that they're right.", "quantities": [{"quantity": "the threshold at 0 K of dissociative attachment, with the electron on what is lost, in eV", "methods_and_checks": ["A threshold is the least energy that an electron has to bring for the parts at rest, with no barrier or resonance calculated, and a negative one means that the step gives out energy. Single points in PySCF, in a triple-zeta basis with diffuse functions (quadruple zeta for CCSD(T)), on ωB97X-D3(BJ) structures, with a shared spin–orbit shift and, unless the value is vertical, zero-point energy. A member may never have been made. Each ion has the lowest form that any start reached. Other isomers weren't searched for, and may lie lower. Thresholds of attachment aren't checked against measurements."], "members": [{"member": "e⁻ + TiCl4 → TiCl3 + Cl⁻", "note": "ωB97M-V is 0.41 eV from CCSD(T) for this value, so the main value is unsure. CCSD(T) is unsure, since its triples move it by 0.64 eV for this value.", "ωB97M-V": 0.03, "PBE0-D3(BJ)": 0.27, "r²SCAN-D4": 0.58, "B2GP-PLYP-D3(BJ)": 0.51, "CCSD(T)": 0.44}, {"member": "e⁻ + ZrCl4 → ZrCl3 + Cl⁻", "ωB97M-V": 1.27, "PBE0-D3(BJ)": 1.34, "r²SCAN-D4": 1.37, "B2GP-PLYP-D3(BJ)": 1.43, "CCSD(T)": 1.36}, {"member": "e⁻ + HfCl4 → HfCl3 + Cl⁻", "ωB97M-V": 1.64, "PBE0-D3(BJ)": 1.66, "r²SCAN-D4": 1.67, "B2GP-PLYP-D3(BJ)": 1.74, "CCSD(T)": 1.67}, {"member": "e⁻ + VCl4 → VCl3 + Cl⁻", "note": "ωB97M-V is 0.42 eV from CCSD(T) for this value, so the main value is unsure. CCSD(T) is unsure, since its triples move it by 0.79 eV for this value.", "ωB97M-V": -0.75, "PBE0-D3(BJ)": -0.5, "r²SCAN-D4": -0.1, "B2GP-PLYP-D3(BJ)": -0.17, "CCSD(T)": -0.33}, {"member": "e⁻ + NbCl4 → NbCl3 + Cl⁻", "ωB97M-V": 0.47, "PBE0-D3(BJ)": 0.6, "r²SCAN-D4": 0.68, "B2GP-PLYP-D3(BJ)": 0.68, "CCSD(T)": 0.57}, {"member": "e⁻ + TaCl4 → TaCl3 + Cl⁻", "note": "The methods disagree on the spin of TaCl3: the triplet is lower in PBE0-D3(BJ), by up to 0.03 eV. The relaxed TaCl3 is taken as the singlet in every method. In ωB97M-V, TaCl3 is a mixture of spins (⟨S²⟩ is 0.43, against 0.00 for a pure singlet), and no energy is corrected for that.", "ωB97M-V": 0.68, "PBE0-D3(BJ)": 0.89, "r²SCAN-D4": 0.87, "B2GP-PLYP-D3(BJ)": 0.88, "CCSD(T)": 0.74}, {"member": "e⁻ + CrCl4 → CrCl3 + Cl⁻", "note": "ωB97M-V is 0.37 eV from CCSD(T) for this value, so the main value is unsure. CCSD(T) is unsure, since its triples move it by 0.77 eV for this value.", "ωB97M-V": -1.32, "PBE0-D3(BJ)": -1.11, "r²SCAN-D4": -0.59, "B2GP-PLYP-D3(BJ)": -0.72, "CCSD(T)": -0.95}, {"member": "e⁻ + MoCl4 → MoCl3 + Cl⁻", "ωB97M-V": -0.28, "PBE0-D3(BJ)": -0.1, "r²SCAN-D4": 0.08, "B2GP-PLYP-D3(BJ)": -0.02, "CCSD(T)": -0.19}, {"member": "e⁻ + WCl4 → WCl3 + Cl⁻", "ωB97M-V": 0.21, "PBE0-D3(BJ)": 0.32, "r²SCAN-D4": 0.45, "B2GP-PLYP-D3(BJ)": 0.4, "CCSD(T)": 0.21}, {"member": "e⁻ + ReCl4 → ReCl3 + Cl⁻", "ωB97M-V": -0.39, "PBE0-D3(BJ)": -0.24, "r²SCAN-D4": -0.11, "B2GP-PLYP-D3(BJ)": -0.18, "CCSD(T)": -0.39}, {"member": "e⁻ + RuCl4 → RuCl3 + Cl⁻", "note": "The methods disagree on the spin of RuCl4: the quintet is lower in r²SCAN-D4, by up to 0.03 eV. The relaxed RuCl4 is taken as the singlet in every method.", "ωB97M-V": -1.19, "PBE0-D3(BJ)": -1.08, "r²SCAN-D4": -0.96, "B2GP-PLYP-D3(BJ)": -0.89, "CCSD(T)": -1.13}, {"member": "e⁻ + OsCl4 → OsCl3 + Cl⁻", "note": "The methods disagree on the spin of OsCl4: the singlet is lower in B2GP-PLYP-D3(BJ), by up to 0.04 eV. The relaxed OsCl4 is taken as the quintet in every method.", "ωB97M-V": -0.9, "PBE0-D3(BJ)": -0.62, "r²SCAN-D4": -0.55, "B2GP-PLYP-D3(BJ)": -0.72, "CCSD(T)": -0.81}, {"member": "e⁻ + RhCl4 → RhCl3 + Cl⁻", "note": "The methods disagree on the spin of RhCl3: the triplet is lower in PBE0-D3(BJ) and r²SCAN-D4, by up to 0.24 eV. The relaxed RhCl3 is taken as the singlet in every method. The methods disagree on the spin of RhCl3: the quintet is lower in r²SCAN-D4, by up to 0.02 eV. The relaxed RhCl3 is taken as the singlet in every method.", "ωB97M-V": -1.82, "PBE0-D3(BJ)": -1.47, "r²SCAN-D4": -1.18, "B2GP-PLYP-D3(BJ)": -1.46, "CCSD(T)": -1.62}, {"member": "e⁻ + IrCl4 → IrCl3 + Cl⁻", "ωB97M-V": -1.5, "PBE0-D3(BJ)": -1.17, "r²SCAN-D4": -0.94, "B2GP-PLYP-D3(BJ)": -1.25, "CCSD(T)": -1.36}, {"member": "e⁻ + PtCl4 → PtCl3 + Cl⁻", "ωB97M-V": -1.97, "PBE0-D3(BJ)": -1.57, "r²SCAN-D4": -1.32, "B2GP-PLYP-D3(BJ)": -1.57, "CCSD(T)": -1.82}, {"member": "e⁻ + CCl4 → CCl3 + Cl⁻", "ωB97M-V": -0.66, "PBE0-D3(BJ)": -0.75, "r²SCAN-D4": -0.87, "B2GP-PLYP-D3(BJ)": -0.71, "CCSD(T)": -0.62}, {"member": "e⁻ + SiCl4 → SiCl3 + Cl⁻", "ωB97M-V": 1.15, "PBE0-D3(BJ)": 1.03, "r²SCAN-D4": 0.96, "B2GP-PLYP-D3(BJ)": 1.08, "CCSD(T)": 1.16}, {"member": "e⁻ + GeCl4 → GeCl3 + Cl⁻", "ωB97M-V": 0.18, "PBE0-D3(BJ)": 0.19, "r²SCAN-D4": 0.11, "B2GP-PLYP-D3(BJ)": 0.25, "CCSD(T)": 0.31}, {"member": "e⁻ + SnCl4 → SnCl3 + Cl⁻", "ωB97M-V": -0.03, "PBE0-D3(BJ)": -0.04, "r²SCAN-D4": -0.11, "B2GP-PLYP-D3(BJ)": -0.02, "CCSD(T)": 0.07}, {"member": "e⁻ + PbCl4 → PbCl3 + Cl⁻", "ωB97M-V": -1.0, "PBE0-D3(BJ)": -1.04, "r²SCAN-D4": -1.14, "B2GP-PLYP-D3(BJ)": -1.06, "CCSD(T)": -0.95}, {"member": "e⁻ + PCl4 → PCl3 + Cl⁻", "ωB97M-V": -2.68, "PBE0-D3(BJ)": -2.39, "r²SCAN-D4": -2.34, "B2GP-PLYP-D3(BJ)": -2.59, "CCSD(T)": -2.69}, {"member": "e⁻ + SbCl4 → SbCl3 + Cl⁻", "ωB97M-V": -2.71, "PBE0-D3(BJ)": -2.5, "r²SCAN-D4": -2.47, "B2GP-PLYP-D3(BJ)": -2.65, "CCSD(T)": -2.69}, {"member": "e⁻ + SeCl4 → SeCl3 + Cl⁻", "ωB97M-V": -1.74, "PBE0-D3(BJ)": -1.65, "r²SCAN-D4": -1.69, "B2GP-PLYP-D3(BJ)": -1.69, "CCSD(T)": -1.65}, {"member": "e⁻ + TeCl4 → TeCl3 + Cl⁻", "ωB97M-V": -1.12, "PBE0-D3(BJ)": -1.05, "r²SCAN-D4": -1.09, "B2GP-PLYP-D3(BJ)": -1.08, "CCSD(T)": -1.01}], "agreement": {"margin": 0.05, "all methods": {"on_each_member's_sign": {"agree": 21, "disagree": 2, "too_close_to_tell": 1}, "on_each_pair's_order": {"agree": 251, "disagree": 17, "too_close_to_tell": 8}}, "PBE0-D3(BJ) against ωB97M-V": {"on_each_member's_sign": {"agree": 22, "disagree": 0, "too_close_to_tell": 2}, "on_each_pair's_order": {"agree": 264, "disagree": 5, "too_close_to_tell": 7}, "mean_difference": 0.144, "mean_absolute_difference_as_percent_of_the_mean_size": 15.5, "mean_absolute_difference_in_changes_between_members_as_percent_of_their_mean_size": 11.8}, "r²SCAN-D4 against ωB97M-V": {"on_each_member's_sign": {"agree": 21, "disagree": 1, "too_close_to_tell": 2}, "on_each_pair's_order": {"agree": 251, "disagree": 15, "too_close_to_tell": 10}, "mean_difference": 0.239, "mean_absolute_difference_as_percent_of_the_mean_size": 27.7, "mean_absolute_difference_in_changes_between_members_as_percent_of_their_mean_size": 24.0}, "B2GP-PLYP-D3(BJ) against ωB97M-V": {"on_each_member's_sign": {"agree": 21, "disagree": 0, "too_close_to_tell": 3}, "on_each_pair's_order": {"agree": 258, "disagree": 10, "too_close_to_tell": 8}, "mean_difference": 0.193, "mean_absolute_difference_as_percent_of_the_mean_size": 19.4, "mean_absolute_difference_in_changes_between_members_as_percent_of_their_mean_size": 15.5}, "CCSD(T) against ωB97M-V": {"on_each_member's_sign": {"agree": 22, "disagree": 0, "too_close_to_tell": 2}, "on_each_pair's_order": {"agree": 266, "disagree": 6, "too_close_to_tell": 4}, "mean_difference": 0.115, "mean_absolute_difference_as_percent_of_the_mean_size": 10.8, "mean_absolute_difference_in_changes_between_members_as_percent_of_their_mean_size": 9.0}}}, {"quantity": "the threshold at 0 K of dissociative ionisation, in eV", "methods_and_checks": ["A threshold is the least energy that an electron has to bring for the parts at rest, with no barrier or resonance calculated, and a negative one means that the step gives out energy. Single points in PySCF, in a triple-zeta basis with diffuse functions (quadruple zeta for CCSD(T)), on ωB97X-D3(BJ) structures, with a shared spin–orbit shift and, unless the value is vertical, zero-point energy. A member may never have been made. Each ion has the lowest form that any start reached. Other isomers weren't searched for, and may lie lower. The check that follows covers only the members that are marked as within it. On 16 measured thresholds of dissociative ionisation (of halomethanes, three hydrides and three carbonyls), ωB97M-V is off by a mean of 0.25 eV (2.1%), which passes the limit of 3% that was set beforehand, as do its trends."], "members": [{"member": "e⁻ + TiCl4 → TiCl3⁺ + Cl + 2 e⁻", "ωB97M-V": 12.79, "PBE0-D3(BJ)": 12.77, "r²SCAN-D4": 12.82, "B2GP-PLYP-D3(BJ)": 12.77, "CCSD(T)": 12.82}, {"member": "e⁻ + ZrCl4 → ZrCl3⁺ + Cl + 2 e⁻", "ωB97M-V": 12.74, "PBE0-D3(BJ)": 12.68, "r²SCAN-D4": 12.72, "B2GP-PLYP-D3(BJ)": 12.76, "CCSD(T)": 12.77}, {"member": "e⁻ + HfCl4 → HfCl3⁺ + Cl + 2 e⁻", "ωB97M-V": 13.0, "PBE0-D3(BJ)": 12.93, "r²SCAN-D4": 13.02, "B2GP-PLYP-D3(BJ)": 13.01, "CCSD(T)": 13.0}, {"member": "e⁻ + NbCl4 → NbCl3⁺ + Cl + 2 e⁻", "ωB97M-V": 12.16, "PBE0-D3(BJ)": 12.13, "r²SCAN-D4": 12.11, "B2GP-PLYP-D3(BJ)": 12.09, "CCSD(T)": 12.08}, {"member": "e⁻ + TaCl4 → TaCl3⁺ + Cl + 2 e⁻", "ωB97M-V": 11.96, "PBE0-D3(BJ)": 11.92, "r²SCAN-D4": 11.92, "B2GP-PLYP-D3(BJ)": 11.89, "CCSD(T)": 11.85}, {"member": "e⁻ + CrCl4 → CrCl3⁺ + Cl + 2 e⁻", "note": "In the reference determinant of B2GP-PLYP-D3(BJ), CrCl3⁺ is a mixture of spins (⟨S²⟩ is 2.20, against 2.00 for a pure triplet), which makes B2GP-PLYP-D3(BJ) less sure.", "ωB97M-V": 12.72, "PBE0-D3(BJ)": 12.65, "r²SCAN-D4": 12.73, "B2GP-PLYP-D3(BJ)": 12.65, "CCSD(T)": 12.62}, {"member": "e⁻ + MoCl4 → MoCl3⁺ + Cl + 2 e⁻", "ωB97M-V": 12.41, "PBE0-D3(BJ)": 12.4, "r²SCAN-D4": 12.43, "B2GP-PLYP-D3(BJ)": 12.34, "CCSD(T)": 12.32}, {"member": "e⁻ + WCl4 → WCl3⁺ + Cl + 2 e⁻", "note": "The singlet of WCl3⁺ lies too close to its triplet to be sure of its spin.", "ωB97M-V": 12.11, "PBE0-D3(BJ)": 12.07, "r²SCAN-D4": 12.09, "B2GP-PLYP-D3(BJ)": 12.05, "CCSD(T)": 11.99}, {"member": "e⁻ + ReCl4 → ReCl3⁺ + Cl + 2 e⁻", "ωB97M-V": 11.53, "PBE0-D3(BJ)": 11.47, "r²SCAN-D4": 11.51, "B2GP-PLYP-D3(BJ)": 11.47, "CCSD(T)": 11.43}, {"member": "e⁻ + RuCl4 → RuCl3⁺ + Cl + 2 e⁻", "note": "The methods disagree on the spin of RuCl4: the quintet is lower in r²SCAN-D4, by up to 0.03 eV. The relaxed RuCl4 is taken as the singlet in every method.", "ωB97M-V": 12.09, "PBE0-D3(BJ)": 11.92, "r²SCAN-D4": 11.86, "B2GP-PLYP-D3(BJ)": 11.91, "CCSD(T)": 11.91}, {"member": "e⁻ + OsCl4 → OsCl3⁺ + Cl + 2 e⁻", "note": "The methods disagree on the spin of OsCl4: the singlet is lower in B2GP-PLYP-D3(BJ), by up to 0.04 eV. The relaxed OsCl4 is taken as the quintet in every method.", "ωB97M-V": 11.61, "PBE0-D3(BJ)": 11.64, "r²SCAN-D4": 11.59, "B2GP-PLYP-D3(BJ)": 11.44, "CCSD(T)": 11.54}, {"member": "e⁻ + RhCl4 → RhCl3⁺ + Cl + 2 e⁻", "note": "The methods disagree on the spin of RhCl3⁺: the doublet is lower in ωB97M-V, by up to 0.04 eV. The relaxed RhCl3⁺ is taken as the quartet in every method.", "ωB97M-V": 12.07, "PBE0-D3(BJ)": 11.86, "r²SCAN-D4": 11.81, "B2GP-PLYP-D3(BJ)": 11.82, "CCSD(T)": 11.92}, {"member": "e⁻ + IrCl4 → IrCl3⁺ + Cl + 2 e⁻", "note": "The quartet of IrCl3⁺ lies too close to its doublet to be sure of its spin.", "ωB97M-V": 11.67, "PBE0-D3(BJ)": 11.73, "r²SCAN-D4": 11.82, "B2GP-PLYP-D3(BJ)": 11.52, "CCSD(T)": 11.59}, {"member": "e⁻ + PtCl4 → PtCl3⁺ + Cl + 2 e⁻", "ωB97M-V": 11.71, "PBE0-D3(BJ)": 11.8, "r²SCAN-D4": 11.9, "B2GP-PLYP-D3(BJ)": 11.62, "CCSD(T)": 11.56}, {"member": "e⁻ + SiCl4 → SiCl3⁺ + Cl + 2 e⁻", "ωB97M-V": 12.49, "PBE0-D3(BJ)": 12.5, "r²SCAN-D4": 12.51, "B2GP-PLYP-D3(BJ)": 12.43, "CCSD(T)": 12.52}, {"member": "e⁻ + GeCl4 → GeCl3⁺ + Cl + 2 e⁻", "ωB97M-V": 12.26, "PBE0-D3(BJ)": 12.24, "r²SCAN-D4": 12.28, "B2GP-PLYP-D3(BJ)": 12.22, "CCSD(T)": 12.27}, {"member": "e⁻ + SnCl4 → SnCl3⁺ + Cl + 2 e⁻", "ωB97M-V": 12.23, "PBE0-D3(BJ)": 12.17, "r²SCAN-D4": 12.24, "B2GP-PLYP-D3(BJ)": 12.17, "CCSD(T)": 12.23}, {"member": "e⁻ + PbCl4 → PbCl3⁺ + Cl + 2 e⁻", "ωB97M-V": 11.81, "PBE0-D3(BJ)": 11.76, "r²SCAN-D4": 11.82, "B2GP-PLYP-D3(BJ)": 11.74, "CCSD(T)": 11.78}, {"member": "e⁻ + PCl4 → PCl3⁺ + Cl + 2 e⁻", "ωB97M-V": 10.69, "PBE0-D3(BJ)": 10.73, "r²SCAN-D4": 10.74, "B2GP-PLYP-D3(BJ)": 10.6, "CCSD(T)": 10.62}, {"member": "e⁻ + SeCl4 → SeCl3⁺ + Cl + 2 e⁻", "ωB97M-V": 9.87, "PBE0-D3(BJ)": 10.02, "r²SCAN-D4": 10.13, "B2GP-PLYP-D3(BJ)": 9.9, "CCSD(T)": 9.87}, {"member": "e⁻ + TeCl4 → TeCl3⁺ + Cl + 2 e⁻", "ωB97M-V": 10.24, "PBE0-D3(BJ)": 10.33, "r²SCAN-D4": 10.4, "B2GP-PLYP-D3(BJ)": 10.22, "CCSD(T)": 10.22}], "agreement": {"margin": 0.05, "all methods": {"on_each_member's_sign": {"agree": 21, "disagree": 0}, "on_each_pair's_order": {"agree": 185, "disagree": 4, "too_close_to_tell": 21}}, "PBE0-D3(BJ) against ωB97M-V": {"on_each_member's_sign": {"agree": 21, "disagree": 0}, "on_each_pair's_order": {"agree": 197, "disagree": 1, "too_close_to_tell": 12}, "mean_difference": -0.021, "mean_absolute_difference_as_percent_of_the_mean_size": 0.6, "mean_absolute_difference_in_changes_between_members_as_percent_of_their_mean_size": 10.5}, "r²SCAN-D4 against ωB97M-V": {"on_each_member's_sign": {"agree": 21, "disagree": 0}, "on_each_pair's_order": {"agree": 191, "disagree": 4, "too_close_to_tell": 15}, "mean_difference": 0.0138, "mean_absolute_difference_as_percent_of_the_mean_size": 0.6, "mean_absolute_difference_in_changes_between_members_as_percent_of_their_mean_size": 14.1}, "B2GP-PLYP-D3(BJ) against ωB97M-V": {"on_each_member's_sign": {"agree": 21, "disagree": 0}, "on_each_pair's_order": {"agree": 198, "disagree": 1, "too_close_to_tell": 11}, "mean_difference": -0.0733, "mean_absolute_difference_as_percent_of_the_mean_size": 0.7, "mean_absolute_difference_in_changes_between_members_as_percent_of_their_mean_size": 8.4}, "CCSD(T) against ωB97M-V": {"on_each_member's_sign": {"agree": 21, "disagree": 0}, "on_each_pair's_order": {"agree": 199, "disagree": 0, "too_close_to_tell": 11}, "mean_difference": -0.0595, "mean_absolute_difference_as_percent_of_the_mean_size": 0.6, "mean_absolute_difference_in_changes_between_members_as_percent_of_their_mean_size": 8.7}}}, {"quantity": "the threshold at 0 K of dissociative attachment, with the electron on what remains, in eV", "methods_and_checks": ["A threshold is the least energy that an electron has to bring for the parts at rest, with no barrier or resonance calculated, and a negative one means that the step gives out energy. Single points in PySCF, in a triple-zeta basis with diffuse functions (quadruple zeta for CCSD(T)), on ωB97X-D3(BJ) structures, with a shared spin–orbit shift and, unless the value is vertical, zero-point energy. A member may never have been made. Each ion has the lowest form that any start reached. Other isomers weren't searched for, and may lie lower. Thresholds of attachment aren't checked against measurements."], "members": [{"member": "e⁻ + TiCl4 → TiCl3⁻ + Cl", "note": "ωB97M-V is 0.57 eV from CCSD(T) for this value, so the main value is unsure. CCSD(T) is unsure, since its triples move it by 1.02 eV for this value.", "ωB97M-V": 1.43, "PBE0-D3(BJ)": 1.76, "r²SCAN-D4": 2.32, "B2GP-PLYP-D3(BJ)": 2.01, "CCSD(T)": 2.0}, {"member": "e⁻ + ZrCl4 → ZrCl3⁻ + Cl", "note": "The methods disagree on the spin of ZrCl3⁻: the triplet is lower in PBE0-D3(BJ), by up to 0.02 eV. The relaxed ZrCl3⁻ is taken as the singlet in every method. In the reference determinant of B2GP-PLYP-D3(BJ), ZrCl3⁻ is a mixture of spins (⟨S²⟩ is 0.62, against 0.00 for a pure singlet), which makes B2GP-PLYP-D3(BJ) less sure.", "ωB97M-V": 3.44, "PBE0-D3(BJ)": 3.57, "r²SCAN-D4": 3.66, "B2GP-PLYP-D3(BJ)": 3.63, "CCSD(T)": 3.43}, {"member": "e⁻ + HfCl4 → HfCl3⁻ + Cl", "ωB97M-V": 3.89, "PBE0-D3(BJ)": 3.98, "r²SCAN-D4": 4.14, "B2GP-PLYP-D3(BJ)": 3.92, "CCSD(T)": 3.75}, {"member": "e⁻ + NbCl4 → NbCl3⁻ + Cl", "ωB97M-V": 1.89, "PBE0-D3(BJ)": 2.01, "r²SCAN-D4": 2.23, "B2GP-PLYP-D3(BJ)": 2.13, "CCSD(T)": 1.98}, {"member": "e⁻ + TaCl4 → TaCl3⁻ + Cl", "note": "The doublet of TaCl3⁻ lies too close to its quartet to be sure of its spin.", "ωB97M-V": 3.0, "PBE0-D3(BJ)": 2.99, "r²SCAN-D4": 3.15, "B2GP-PLYP-D3(BJ)": 3.15, "CCSD(T)": 2.96}, {"member": "e⁻ + CrCl4 → CrCl3⁻ + Cl", "note": "ωB97M-V is 0.45 eV from CCSD(T) for this value, so the main value is unsure. CCSD(T) is unsure, since its triples move it by 1.37 eV for this value.", "ωB97M-V": -1.58, "PBE0-D3(BJ)": -1.19, "r²SCAN-D4": -0.31, "B2GP-PLYP-D3(BJ)": -0.95, "CCSD(T)": -1.13}, {"member": "e⁻ + MoCl4 → MoCl3⁻ + Cl", "ωB97M-V": 0.78, "PBE0-D3(BJ)": 1.03, "r²SCAN-D4": 1.35, "B2GP-PLYP-D3(BJ)": 1.09, "CCSD(T)": 0.85}, {"member": "e⁻ + WCl4 → WCl3⁻ + Cl", "ωB97M-V": 1.96, "PBE0-D3(BJ)": 2.06, "r²SCAN-D4": 2.29, "B2GP-PLYP-D3(BJ)": 2.17, "CCSD(T)": 1.88}, {"member": "e⁻ + ReCl4 → ReCl3⁻ + Cl", "note": "The quartet of ReCl3⁻ lies too close to its sextet to be sure of its spin.", "PBE0-D3(BJ)": 0.91, "r²SCAN-D4": 1.19, "B2GP-PLYP-D3(BJ)": 0.95, "CCSD(T)": 0.59}, {"member": "e⁻ + RuCl4 → RuCl3⁻ + Cl", "note": "The methods disagree on the spin of RuCl4: the quintet is lower in r²SCAN-D4, by up to 0.03 eV. The relaxed RuCl4 is taken as the singlet in every method. CCSD(T) is unsure, since its triples move it by 0.84 eV for this value.", "ωB97M-V": -1.47, "PBE0-D3(BJ)": -1.15, "r²SCAN-D4": -0.76, "B2GP-PLYP-D3(BJ)": -1.04, "CCSD(T)": -1.42}, {"member": "e⁻ + OsCl4 → OsCl3⁻ + Cl", "note": "The methods disagree on the spin of OsCl4: the singlet is lower in B2GP-PLYP-D3(BJ), by up to 0.04 eV. The relaxed OsCl4 is taken as the quintet in every method.", "ωB97M-V": -0.4, "PBE0-D3(BJ)": 0.04, "r²SCAN-D4": 0.34, "B2GP-PLYP-D3(BJ)": -0.1, "CCSD(T)": -0.33}, {"member": "e⁻ + RhCl4 → RhCl3⁻ + Cl", "note": "CCSD(T) is unsure, since its triples move it by 0.83 eV for this value. The doublet of RhCl3⁻ lies too close to its quartet to be sure of its spin.", "ωB97M-V": -2.48, "PBE0-D3(BJ)": -2.07, "r²SCAN-D4": -1.55, "B2GP-PLYP-D3(BJ)": -1.91, "CCSD(T)": -2.24}, {"member": "e⁻ + IrCl4 → IrCl3⁻ + Cl", "note": "The quartet of IrCl3⁻ lies too close to its doublet to be sure of its spin.", "ωB97M-V": -1.47, "PBE0-D3(BJ)": -0.92, "r²SCAN-D4": -0.47, "B2GP-PLYP-D3(BJ)": -1.11, "CCSD(T)": -1.29}, {"member": "e⁻ + PtCl4 → PtCl3⁻ + Cl", "ωB97M-V": -2.66, "PBE0-D3(BJ)": -2.07, "r²SCAN-D4": -1.57, "B2GP-PLYP-D3(BJ)": -2.2, "CCSD(T)": -2.54}, {"member": "e⁻ + SiCl4 → SiCl3⁻ + Cl", "ωB97M-V": 1.71, "PBE0-D3(BJ)": 1.76, "r²SCAN-D4": 1.84, "B2GP-PLYP-D3(BJ)": 1.75, "CCSD(T)": 1.77}, {"member": "e⁻ + GeCl4 → GeCl3⁻ + Cl", "ωB97M-V": -0.1, "PBE0-D3(BJ)": -0.03, "r²SCAN-D4": -0.03, "B2GP-PLYP-D3(BJ)": -0.05, "CCSD(T)": -0.01}, {"member": "e⁻ + SnCl4 → SnCl3⁻ + Cl", "ωB97M-V": -0.53, "PBE0-D3(BJ)": -0.51, "r²SCAN-D4": -0.51, "B2GP-PLYP-D3(BJ)": -0.64, "CCSD(T)": -0.54}, {"member": "e⁻ + PbCl4 → PbCl3⁻ + Cl", "ωB97M-V": -2.22, "PBE0-D3(BJ)": -2.18, "r²SCAN-D4": -2.21, "B2GP-PLYP-D3(BJ)": -2.41, "CCSD(T)": -2.29}, {"member": "e⁻ + PCl4 → PCl3⁻ + Cl", "ωB97M-V": -0.34, "PBE0-D3(BJ)": -0.25, "r²SCAN-D4": -0.25, "B2GP-PLYP-D3(BJ)": -0.41, "CCSD(T)": -0.43}, {"member": "e⁻ + SeCl4 → SeCl3⁻ + Cl", "ωB97M-V": -2.14, "PBE0-D3(BJ)": -1.94, "r²SCAN-D4": -1.87, "B2GP-PLYP-D3(BJ)": -2.13, "CCSD(T)": -2.14}, {"member": "e⁻ + TeCl4 → TeCl3⁻ + Cl", "ωB97M-V": -1.34, "PBE0-D3(BJ)": -1.16, "r²SCAN-D4": -1.08, "B2GP-PLYP-D3(BJ)": -1.32, "CCSD(T)": -1.28}]}]}